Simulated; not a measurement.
{"material": "amorphous SiO₂/largely crystalline HfO₂ with an oxide layer of 75% Nb and 25% La", "family": "dipole layers between amorphous silica and largely crystalline hafnia", "design": {"dopant": "Nb", "codopant": "La", "share": 25}, "added_cations_1e14_per_cm2": {"La": 1.81, "Nb": 5.44}, "method": "Learned potentials made this structure. NEP89 quenched the two films, and PET-MAD relaxed them, and then, with every mass set to 25 u, melted the middle of the stack at 5000 K, held it at 3200 K for 4.5 ps, cooled it to 1400 K in 9 ps and then to 100 K, and relaxed it. r²SCAN at 500 eV (PAW, Γ point, dipole correction) then relaxed it for up to 12 steps, towards 0.12 eV/Å. Atoms tagged 0 stayed where the potentials put them, and those tagged 2 moved as one body. The undoped stacks' and crystalline oxides' values were calculated beforehand in the DFT code, with the same PAW files. A threshold shift is the vacuum step of a blank, which is the same stack with a layer of HfO₂, less this stack's.", "check_against_measurements": "This method missed its check: for six elements, differences between mean shifts were 0.32 V off, where 0.25 was allowed and predicting no change gives 0.44. That supports a large change's direction, and not its size. The other quantities are unchecked. No measured shift was compared for Nb.", "limits": "There is no silicon channel, gate metal or fixed charge, and the layer was put at the interface by hand. The potentials have no explicit long-range electrostatics. PET-MAD's energies favour large dipoles more than r²SCAN's do, so it probably exaggerates differences between layers. The slab's free faces can set its gap. The melt's height is fixed by an assumed volume for each oxide, which the added thickness mostly repeats.", "note": "This is one small glass. Its step scatters from glass to glass by 0.6 to 1.2 V, depending on the layer, so only the mean of many is a prediction. A state's shares are as the DFT code divides it among the atoms, and another division would give other shares.", "zero_of_the_shifts": "The blank only adds HfO₂ to HfO₂, which should shift nothing, yet its vacuum step lies 0.26 ± 0.05 V from that of the stack with no layer, for an unknown cause. So the zero of these shifts is unsure by about that much, and those from the blank were mostly more negative than the measured ones. This layer's mean shift is negative from the blank and positive from the stack with no layer, so the calculation doesn't show which way it moves a threshold.", "threshold_shift_of_all_cells_V": {"mean": -0.256, "standard_error": 0.071, "cells": 127, "mean_from_the_stack_with_no_layer": 0.009}, "r2SCAN": {"vacuum_step_hafnia_less_silica_eV": 0.079, "slab_gap_eV": 2.534, "highest_filled_state_shares": {"O": 0.95, "Si": 0.0, "Hf": 0.04, "La": 0.0, "Nb": 0.0}, "lowest_empty_state_shares": {"O": 0.33, "Si": 0.01, "Hf": 0.01, "La": 0.0, "Nb": 0.65}, "threshold_shift_V": -1.92, "largest_force_left_eV_per_angstrom": 0.148, "dopants": {"La": {"effective_coordination_number": 5.11, "oxygen_bond_angstrom": 2.413, "share_of_its_oxygens_on_Si": 0.33, "share_of_its_oxygens_on_Hf": 0.56}, "Nb": {"effective_coordination_number": 4.23, "oxygen_bond_angstrom": 1.887, "share_of_its_oxygens_on_Si": 0.29, "share_of_its_oxygens_on_Hf": 0.38}}, "Si_O_Si_bridges": 42, "oxygens_on_one_Si": 12, "O_O_bonds": 0}, "structure_from_the_learned_potentials": {"cell_angstrom": [10.5, 10.5, 30.0], "elements": "O Si O Si O O Si Si O Si O Si O O O O Si O O O O Si Si O O O Si O O O O O Si O O O O Si O O O O Si O O Si Si Si O O O Si O O Si O O O O O O Si Si O O O O O Si Si Si Si O Hf O O Hf O O O Hf Hf O O O Hf O Hf O Hf O O Hf O O O O Hf O O O O O Hf Hf O O Hf Hf O O Hf Hf O Hf O O Hf O O O O O O O O Hf O Hf O Hf O O O O O O Hf O O O Hf Hf Hf La Nb O O O Nb O O Nb O O O O Nb Nb O O O O O La O O O Nb O", "tags": "00111000011111000101011110011001010101110110101111110011011000000000001111222222211212111121222212111111212122222222212111122221112212121111211111111111111111111111111111", "positions_angstrom": [[10.264, 2.8, 5.509], [2.263, 7.018, 7.054], [6.953, 7.962, 14.704], [8.182, 2.339, 11.122], [9.575, 9.162, 15.732], [3.798, 2.827, 8.299], [10.419, 5.594, 7.549], [8.931, 3.667, 6.018], [3.517, 6.931, 6.051], [3.113, 10.096, 15.86], [4.856, 1.598, 10.151], [3.748, 2.711, 9.889], [7.561, 3.852, 11.348], [5.389, 9.732, 10.799], [2.628, 7.058, 8.634], [5.298, 7.05, 7.874], [6.586, 6.3, 8.467], [2.231, 0.835, 16.43], [7.691, 7.498, 8.532], [8.77, 6.266, 10.61], [1.378, 5.684, 6.87], [2.565, 1.615, 17.818], [4.646, 10.061, 12.199], [9.348, 2.46, 10.024], [10.123, 3.972, 13.827], [4.754, 1.205, 6.357], [3.985, 2.627, 6.694], [7.27, 1.141, 10.435], [3.699, 2.713, 17.647], [5.816, 10.239, 8.328], [1.142, 0.468, 6.139], [4.783, 8.675, 13.022], [9.658, 3.0, 8.579], [3.129, 0.196, 12.098], [2.437, 2.69, 6.146], [4.089, 6.882, 10.801], [10.167, 6.987, 8.326], [7.417, 5.475, 11.134], [4.132, 4.056, 10.697], [5.846, 5.326, 19.106], [7.506, 3.908, 5.232], [1.681, 8.347, 10.642], [5.911, 0.43, 9.835], [3.308, 9.922, 7.449], [1.086, 1.868, 12.846], [5.055, 7.336, 6.287], [0.624, 9.407, 10.001], [9.044, 7.376, 9.437], [6.37, 5.647, 9.914], [8.907, 1.922, 12.51], [9.621, 8.767, 10.062], [3.667, 5.408, 11.45], [1.452, 8.335, 6.546], [1.031, 9.946, 8.546], [2.558, 7.066, 10.224], [0.683, 0.106, 11.101], [5.306, 8.948, 6.064], [2.078, 5.688, 11.022], [4.597, 0.215, 15.524], [5.923, 6.235, 5.422], [10.247, 4.506, 8.731], [1.723, 9.815, 7.124], [6.281, 4.722, 5.993], [6.855, 5.044, 7.482], [4.933, 3.802, 6.065], [8.547, 2.899, 7.401], [9.44, 5.187, 6.328], [0.447, 2.175, 7.994], [0.943, 2.064, 6.425], [4.836, 10.209, 7.022], [10.137, 2.378, 13.553], [1.854, 1.134, 11.626], [0.536, 2.636, 20.973], [7.441, 9.395, 19.397], [0.557, 6.414, 24.705], [0.552, 8.855, 24.766], [9.306, 2.468, 24.344], [2.302, 6.463, 22.746], [4.052, 6.412, 24.703], [2.303, 1.215, 22.762], [2.302, 7.709, 24.335], [5.809, 6.692, 20.612], [4.42, 3.033, 14.596], [9.303, 9.188, 22.953], [2.928, 7.394, 18.702], [5.805, 2.467, 24.344], [3.832, 2.581, 20.546], [0.323, 5.738, 14.608], [7.684, 7.852, 20.734], [2.302, 6.551, 20.59], [5.8, 6.467, 22.745], [2.337, 2.157, 10.481], [0.556, 5.05, 23.228], [2.303, 3.933, 22.947], [7.554, 8.856, 24.768], [0.554, 3.612, 24.763], [7.582, 2.57, 20.928], [9.303, 7.711, 24.337], [9.359, 5.317, 19.183], [7.096, 1.844, 15.327], [5.926, 2.85, 19.124], [9.086, 6.068, 15.625], [2.236, 4.898, 19.204], [9.43, 6.774, 20.592], [4.053, 10.302, 23.244], [0.533, 0.111, 21.104], [9.306, 6.463, 22.749], [0.432, 3.987, 19.521], [7.555, 10.303, 23.247], [5.805, 3.938, 22.949], [7.555, 1.17, 24.721], [2.304, 2.465, 24.344], [0.554, 10.302, 23.245], [9.307, 3.933, 22.945], [7.557, 5.05, 23.226], [0.557, 1.168, 24.721], [4.052, 8.854, 24.765], [9.291, 1.358, 20.632], [4.055, 1.168, 24.72], [6.087, 5.191, 14.781], [4.119, 5.297, 21.018], [6.878, 6.723, 17.023], [0.55, 5.285, 21.143], [5.805, 9.192, 22.957], [7.557, 3.612, 24.759], [5.804, 1.219, 22.762], [5.803, 7.71, 24.335], [1.387, 6.77, 16.23], [5.726, 1.521, 20.648], [3.548, 9.002, 16.986], [4.053, 5.049, 23.228], [2.303, 9.188, 22.953], [7.512, 5.321, 21.092], [9.304, 1.214, 22.763], [7.297, 9.807, 17.12], [7.552, 6.415, 24.699], [7.68, 3.859, 17.213], [4.211, 4.049, 19.163], [8.795, 8.026, 18.343], [8.971, 0.226, 18.973], [4.053, 3.611, 24.76], [7.566, 4.034, 19.478], [2.129, 1.292, 20.698], [4.113, 9.253, 19.44], [0.282, 9.478, 13.844], [5.697, 7.154, 13.743], [5.716, 0.093, 19.245], [1.289, 2.281, 18.549], [3.966, 7.858, 20.905], [7.439, 5.296, 16.115], [3.857, 5.28, 16.852], [6.824, 6.296, 12.402], [3.041, 7.072, 16.872], [0.286, 7.231, 13.472], [5.58, 0.715, 12.92], [2.328, 9.437, 14.662], [9.998, 1.426, 14.844], [3.93, 4.854, 14.939], [5.509, 1.523, 14.62], [2.158, 4.753, 14.651], [0.653, 7.688, 20.392], [2.824, 0.376, 18.899], [3.96, 0.043, 21.129], [9.244, 2.785, 19.015], [8.837, 1.386, 16.953], [4.169, 6.934, 15.054], [5.754, 8.124, 19.104], [4.188, 5.434, 12.975], [8.195, 8.306, 16.626], [7.546, 0.055, 21.117]]}, "structure_after_r2SCAN": {"cell_angstrom": [10.5, 10.5, 30.0], "elements": "O Si O Si O O Si Si O Si O Si O O O O Si O O O O Si Si O O O Si O O O O O Si O O O O Si O O O O Si O O Si Si Si O O O Si O O Si O O O O O O Si Si O O O O O Si Si Si Si O Hf O O Hf O O O Hf Hf O O O Hf O Hf O Hf O O Hf O O O O Hf O O O O O Hf Hf O O Hf Hf O O Hf Hf O Hf O O Hf O O O O O O O O Hf O Hf O Hf O O O O O O Hf O O O Hf Hf Hf La Nb O O O Nb O O Nb O O O O Nb Nb O O O O O La O O O Nb O", "tags": "00111000011111000101011110011001010101110110101111110011011000000000001111222222211212111121222212111111212122222222212111122221112212121111211111111111111111111111111111", "positions_angstrom": [[10.264, 2.8, 5.509], [2.263, 7.018, 7.054], [6.886, 7.598, 14.811], [8.164, 2.269, 11.093], [9.411, 8.828, 16.01], [3.798, 2.827, 8.299], [10.419, 5.594, 7.549], [8.931, 3.667, 6.018], [3.517, 6.931, 6.051], [2.89, 9.64, 15.833], [4.812, 1.518, 10.154], [3.713, 2.631, 9.891], [7.573, 3.793, 11.319], [5.378, 9.65, 10.808], [2.628, 7.058, 8.634], [5.298, 7.05, 7.874], [6.586, 6.3, 8.467], [1.91, 0.345, 16.285], [7.691, 7.498, 8.532], [8.739, 6.242, 10.606], [1.378, 5.684, 6.87], [1.895, 1.194, 17.68], [4.626, 9.881, 12.231], [9.328, 2.415, 9.994], [9.93, 3.525, 14.095], [4.754, 1.205, 6.357], [3.985, 2.627, 6.694], [7.237, 1.09, 10.413], [3.052, 2.279, 17.75], [5.816, 10.239, 8.328], [1.142, 0.468, 6.139], [4.778, 8.476, 13.023], [9.658, 3.0, 8.579], [3.11, 0.035, 12.128], [2.437, 2.69, 6.146], [4.041, 6.811, 10.804], [10.167, 6.987, 8.326], [7.394, 5.416, 11.131], [4.1, 3.996, 10.647], [5.287, 4.795, 19.13], [7.506, 3.908, 5.232], [1.625, 8.274, 10.628], [5.881, 0.367, 9.858], [3.308, 9.922, 7.449], [1.069, 1.737, 12.899], [5.055, 7.336, 6.287], [0.605, 9.375, 9.993], [9.034, 7.353, 9.444], [6.362, 5.622, 9.898], [8.867, 1.751, 12.439], [9.596, 8.752, 10.05], [3.61, 5.324, 11.414], [1.452, 8.335, 6.546], [1.031, 9.946, 8.546], [2.519, 7.006, 10.219], [0.665, 0.045, 11.098], [5.306, 8.948, 6.064], [2.027, 5.609, 10.963], [4.349, -0.209, 15.476], [5.923, 6.235, 5.422], [10.247, 4.506, 8.731], [1.723, 9.815, 7.124], [6.281, 4.722, 5.993], [6.855, 5.044, 7.482], [4.933, 3.802, 6.065], [8.547, 2.899, 7.401], [9.44, 5.187, 6.328], [0.447, 2.175, 7.994], [0.943, 2.064, 6.425], [4.836, 10.209, 7.022], [10.05, 2.005, 13.575], [1.849, 1.008, 11.686], [0.151, 2.02, 20.669], [6.928, 8.836, 19.418], [0.014, 5.83, 24.717], [0.008, 8.272, 24.778], [8.763, 1.884, 24.356], [1.759, 5.88, 22.758], [3.509, 5.829, 24.715], [1.76, 0.632, 22.774], [1.759, 7.126, 24.347], [5.271, 6.15, 20.628], [4.333, 2.737, 14.741], [8.76, 8.604, 22.965], [2.426, 6.896, 18.645], [5.262, 1.884, 24.356], [3.33, 2.0, 20.629], [0.099, 5.354, 14.663], [7.128, 7.284, 20.753], [1.763, 5.998, 20.6], [5.257, 5.884, 22.758], [2.338, 2.053, 10.543], [0.012, 4.467, 23.24], [1.76, 3.35, 22.959], [7.011, 8.272, 24.78], [0.011, 3.029, 24.775], [7.052, 2.01, 20.942], [8.76, 7.128, 24.349], [8.816, 4.78, 19.119], [6.953, 1.282, 15.476], [5.381, 2.298, 19.145], [8.906, 5.655, 15.809], [1.72, 4.382, 19.163], [8.888, 6.198, 20.584], [3.51, 9.719, 23.256], [0.002, -0.444, 21.152], [8.763, 5.88, 22.761], [-0.107, 3.482, 19.357], [7.012, 9.72, 23.259], [5.262, 3.355, 22.961], [7.012, 0.587, 24.733], [1.761, 1.882, 24.356], [0.01, 9.719, 23.257], [8.764, 3.35, 22.957], [7.014, 4.466, 23.238], [0.014, 0.585, 24.733], [3.509, 8.27, 24.777], [8.789, 0.814, 20.649], [3.512, 0.584, 24.732], [5.931, 4.914, 14.729], [3.56, 4.732, 21.055], [6.616, 6.251, 17.096], [-0.017, 4.664, 21.103], [5.262, 8.608, 22.969], [7.014, 3.029, 24.771], [5.261, 0.636, 22.774], [5.26, 7.126, 24.347], [1.143, 6.391, 16.168], [5.237, 0.955, 20.662], [3.26, 8.624, 17.066], [3.51, 4.466, 23.24], [1.76, 8.605, 22.966], [6.998, 4.755, 21.086], [8.761, 0.631, 22.775], [6.952, 9.162, 17.201], [7.009, 5.832, 24.711], [7.176, 3.406, 17.228], [3.673, 3.483, 19.277], [8.477, 7.47, 18.533], [8.515, -0.341, 19.039], [3.51, 3.027, 24.772], [7.018, 3.473, 19.474], [1.662, 0.669, 20.766], [3.593, 8.738, 19.39], [0.035, 9.044, 14.004], [5.596, 6.904, 13.807], [5.194, -0.444, 19.219], [0.45, 1.932, 17.833], [3.419, 7.297, 20.852], [7.204, 4.861, 16.155], [3.526, 4.884, 16.735], [6.762, 6.156, 12.418], [2.779, 6.671, 16.858], [-0.138, 6.818, 13.518], [5.526, 0.523, 13.004], [2.167, 8.874, 14.647], [9.84, 0.852, 14.676], [3.774, 4.567, 14.847], [5.351, 1.16, 14.759], [2.023, 4.544, 14.402], [0.13, 7.113, 20.452], [2.088, 0.001, 18.842], [3.424, -0.556, 21.096], [8.685, 2.232, 19.048], [8.793, 0.791, 17.01], [4.066, 6.654, 15.085], [5.222, 7.59, 19.113], [4.123, 5.276, 12.932], [8.033, 7.782, 16.773], [6.996, -0.503, 21.115]]}, "run_times": ["melt and quench of 2 cells with the learned potential PET-MAD, 64 runs (170 atoms): 2,543 to 5,488 s each on 4 vCPUs (AMD EPYC, Intel Xeon).", "r²SCAN relaxation, 128 runs (170 atoms): 110 to 845 s each on 16 vCPUs (AMD EPYC, Intel Xeon).", "HSE06 single point, 4 runs (170 atoms): 463 to 545 s each on 16 vCPUs (AMD EPYC)."]}